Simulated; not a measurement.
{"formula": "LaNb2N4", "space_group": "Cmcm", "property": "plasma frequency and Fermi velocity", "method": {"name": "r²SCAN", "program": "The DFT code and BoltzTraP2 26.3.1", "known_error": "In our tests on 28 metals, its plasma frequencies missed the measured ones by 13% in the median and were mostly too high, most of all in the magnets Fe and FeSn, at 1.7 and 2.6 times the measured."}, "notes": ["BoltzTraP2 interpolated the bands from 574 irreducible k-points. The sums over the Fermi surface are at 300 K, without spin–orbit coupling. The plasma frequency is Drude's, unscreened. All electrons are taken to have one mean free path λ, which isn't calculated. Correlations that make electrons heavier are left out."], "values": {"plasma_frequency_eV": 2.67, "rms_fermi_velocity_1e5_m_per_s": 4.14, "resistivity_times_mean_free_path_1e-16_ohm_m2": 31.2, "lowest_plasma_frequency_eV": 1.22, "highest_plasma_frequency_eV": 4.08, "resistivity_times_mean_free_path_along_best_axis_1e-16_ohm_m2": 14.8, "resistivity_times_mean_free_path_along_worst_axis_1e-16_ohm_m2": 140}, "structure": {"cell": {"a": 3.204, "b": 10.344, "c": 10.552}, "sites": [["La", "4c", 0, 0.1148, 0.25], ["Nb", "8f", 0, 0.3702, 0.064], ["N", "4a", 0, 0, 0], ["N", "4c", 0, 0.4262, 0.25], ["N", "8f", 0, 0.2653, 0.6059]], "relaxed_in": "r²SCAN", "starting_structure": "a calculated one from the Open Quantum Materials Database"}, "ground_state": {"method": "r²SCAN", "program": "dft", "energy_above_hull_meV_per_atom": 0, "magnetic_order": "none"}, "notes_on_the_results": {"notes": ["The plasma frequency is 4.08 eV along a, 1.78 along c and 1.22 along b, with a root mean square of 2.67. On their own k-mesh, these sums have 0.20 states per eV and atom at the Fermi level.", "The resistivity times λ is 14.8 × 10⁻¹⁶ Ω m² along a, 46.3 along c and 140 along b, with a harmonic mean of 31.2."]}, "run_times": {"this_property": ["r²SCAN single point with band energies, 5 runs (14 atoms, 288 k-points): from 8 s (bands at 96 k-points) to 20 s (bands at 574 k-points) on 16 vCPUs (AMD EPYC), summing to 71 s.", "BoltzTraP2, band interpolation and Boltzmann transport, 3 runs (14 atoms, 3 bands): from 2 s (96 irreducible k-points) to 3 s (574 irreducible k-points) on 4 vCPUs (AMD EPYC), summing to 8 s.", "Together these used 19 vCPU-minutes."]}}